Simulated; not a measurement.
{"formula": "BaMg2PtAg", "space_group": "I4mm", "property": "relaxed structure and formation energy", "method": {"name": "r²SCAN", "program": "our DFT code", "known_error": "On alloys and other crystals with few anions or none in our tests, it missed measured formation enthalpies by 0.05 eV per atom and volumes by 1.5% on average. Its competing phases and elements may have used any of our builds. Put on one zero, their energies agreed within 0.13 meV per atom in nine of ten, but about one magnetic run in fifty ended in another state."}, "notes": ["A learned potential took the relaxation's first steps, and DFT finished it. No distortion of lower symmetry was looked for, except any that an order of spins or orbitals brings, so the crystal may be unstable against one.", "The values with spin–orbit coupling rest on a further run, with no atom moved. All the others leave it out. In our tests on six compounds, our DFT code and VASP differed by 0.01 eV per atom on average in the coupling's effect on the formation energy.", "The hull is built from a list of measured and predicted phases of these elements, in the same method. Most of those were relaxed by a learned potential and then loosely by DFT, which in a few left the potential's cell as it was.", "In our tests the cohesive energies of 22 transition metals missed by 0.4 eV per atom on average, and a compound carries its elements' errors in proportion.", "The states at the Fermi level are averaged over about 0.1 eV.", "The formation energy is relative to bcc Ba, hcp Mg, fcc Pt and fcc Ag.", "Our list of phases has no other structure of this formula, so none was compared."], "structure": {"cell": {"a": 4.459, "c": 12.334}, "sites": [["Ba", "2a", 0, 0, 0], ["Mg", "4b", 0, 0.5, 0.2365], ["Pt", "2a", 0, 0, 0.6146], ["Ag", "2a", 0, 0, 0.3843]], "relaxed_in": "r²SCAN", "before_relaxation": {"source": "a calculated one from the Open Quantum Materials Database", "space_group": "I4mm", "cell": {"a": 4.499, "c": 12.323}, "sites": [["Ba", "2a", 0, 0, 0], ["Mg", "4b", 0, 0.5, 0.236], ["Pt", "2a", 0, 0, 0.6152], ["Ag", "2a", 0, 0, 0.3823]]}}, "values": {"formation_energy_eV_per_atom": -0.516, "energy_above_hull_meV_per_atom": 45, "cohesive_energy_eV_per_atom": 3.32, "band_gap_eV": 0.0, "states_at_fermi_level_per_eV_per_atom": 0.44, "unenhanced_sommerfeld_coefficient_mJ_per_K2_per_mol_of_atoms": 1.04, "density_g_per_cm3": 6.62, "volume_Å3_per_atom": 24.52, "magnetic_order": "none", "formation_energy_with_spin_orbit_eV_per_atom": -0.499, "band_gap_with_spin_orbit_eV": 0.0, "states_at_fermi_level_with_spin_orbit_per_eV_per_atom": 0.43, "dimensions_of_bonding": 3, "is_polar": true, "nearest_neighbours_Å": {"Mg–Pt": 2.69, "Pt–Ag": 2.84, "Ba–Pt": 3.46}, "neighbours": {"Ba": "4 Pt at 3.46 Å, 4 Ag at 3.46 Å and 8 Mg (4 at 3.67 and 4 at 3.94 Å)", "Mg": "2 Pt at 2.69 Å, 2 Ag at 2.88 Å, 4 Mg at 3.15 Å and 4 Ba (2 at 3.67 and 2 at 3.94 Å)", "Pt": "4 Mg at 2.69 Å, 1 Ag at 2.84 Å and 4 Ba at 3.46 Å", "Ag": "1 Pt at 2.84 Å, 4 Mg at 2.88 Å and 4 Ba at 3.46 Å"}, "lowest_mixture_of_other_formulas": [{"formula": "Mg3Pt", "space_group": "P6_3cm", "share_of_atoms": 0.4, "formation_energy_eV_per_atom": -0.62, "structure_is_from": "the Materials Project"}, {"formula": "BaAg2", "space_group": "P6/mmm", "share_of_atoms": 0.3, "formation_energy_eV_per_atom": -0.291, "structure_is_from": "the Materials Project"}, {"formula": "BaMgPt", "space_group": "P4/nmm", "share_of_atoms": 0.3, "formation_energy_eV_per_atom": -0.753, "structure_is_from": "OQMD"}], "energy_above_that_mixture_meV_per_atom": 45}, "notes_on_the_results": {"notes": ["The BaAg₂ in the mixture lies 7 meV per atom below a measured form, which is in space group Imma (COD 2009180).", "No lower state came from starting with parallel spins."]}, "run_times": {"relaxation_and_ground_state": ["The learned potential PET-MAD, first guess at the structure, which DFT may not use (5 atoms): 12 s on 4 vCPUs (AMD EPYC).", "Our DFT code, r²SCAN single point, 5 runs (5 atoms): from 9 s (256 k-points, light settings) to 15 s (256 k-points, spin-polarised, light settings) on 4 vCPUs (AMD EPYC), summing to 60 s.", "Our DFT code, r²SCAN relaxation (5 atoms, 288 k-points, 4 steps): 16 s on 4 vCPUs (AMD EPYC).", "Our DFT code, r²SCAN single point with band energies (5 atoms, 400 k-points, bands at 172 k-points): 25 s on 4 vCPUs (AMD EPYC).", "Our DFT code, r²SCAN single point with density of states (5 atoms, 147 k-points, 1,176-point k-mesh for the density of states): 18 s on 4 vCPUs (AMD EPYC).", "Our DFT code, r²SCAN+SOC single point with density of states (5 atoms, 147 k-points, 1,176-point k-mesh for the density of states): 14 s on 16 vCPUs (AMD EPYC).", "Together these used 12 vCPU-minutes."]}}